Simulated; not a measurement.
{"formula": "AgBi2O3F", "space_group": "P2_1/m", "property": "dielectric response", "method": {"name": "r²SCAN perturbation theory for the field, and r²SCAN+rVV10 finite displacements for the vibrations, at 0 K", "program": "dft", "known_error": "In our tests of r²SCAN on salts of Pb or Bi, without spin–orbit coupling, the static permittivity was typically 17% from the measured one and up to 68% (12 crystals), and no electronic permittivity under 10 was compared with a measurement."}, "notes": ["The indices and the reflectance, at normal incidence, hold well below the gap and above the vibrations, and the polarisability is by Clausius and Mossotti's relation. A single permittivity is a mean over directions, and the single index and the reflectance follow from the mean electronic permittivity. The principal indices are listed lowest first, and the birefringence is their spread.", "Tensors have x along a and y in the plane of a and b, and a Born tensor is that of the atom at its site's listed position, with a row for each direction of the field. An element's sites are numbered in the structure's order.", "The listed frequencies are harmonic, at Γ and transverse, with each degenerate set given once. Stability away from Γ wasn't calculated.", "The remaining notes are on the crystal's structure and ground state.", "r²SCAN+rVV10 puts Cu's and Ag's filled d levels too high, so such a compound's gap is typically 0.8 to 1.5 eV too narrow, and can close.", "With spin–orbit coupling a gap in r²SCAN+rVV10 is usually too narrow, so it needn't be nearer the real one than the gap without."], "structure": {"cell": {"a": 7.61, "b": 3.542, "c": 8.478, "beta": 100.89}, "sites": [["Ag", "2e", 0.0587, 0.25, 0.3776], ["Bi", "2e", 0.1947, 0.25, 0.9851], ["Bi", "2e", 0.5783, 0.25, 0.3243], ["O", "2e", 0.3146, 0.25, 0.5308], ["O", "2e", 0.8053, 0.25, 0.2111], ["O", "2e", 0.9161, 0.25, 0.8816], ["F", "2e", 0.5188, 0.25, 0.8729]], "relaxed_in": "r²SCAN+rVV10", "starting_structure": "a calculated one from the Open Quantum Materials Database"}, "values": {"static_permittivity": 42.1, "electronic_permittivity": 5.41, "ionic_permittivity": 36.7, "refractive_index": 2.33, "principal_refractive_indices": [2.197, 2.327, 2.448], "birefringence": 0.251, "reflectance_below_the_gap": 0.159, "electronic_polarisability_Å3_per_formula_unit": 15.9, "static_permittivity_tensor": [[18.9, 0, -5.5], [0, 92.5, 0], [-5.5, 0, 15.0]], "electronic_permittivity_tensor": [[5.09, 0, -0.29], [0, 5.99, 0], [-0.29, 0, 5.15]], "born_charges_e": [{"site": "Ag", "mean": 1.12, "tensor": [[1.16, 0, 0.41], [0, 0.76, 0], [0.54, 0, 1.44]]}, {"site": "Bi1", "mean": 4.31, "tensor": [[4.2, 0, -0.74], [0, 5.45, 0], [-0.63, 0, 3.28]]}, {"site": "Bi2", "mean": 4.08, "tensor": [[3.45, 0, -0.63], [0, 5.21, 0], [-0.94, 0, 3.58]]}, {"site": "O1", "mean": -2.43, "tensor": [[-2.02, 0, 0.01], [0, -3.33, 0], [0, 0, -1.95]]}, {"site": "O2", "mean": -2.55, "tensor": [[-2.39, 0, 1.25], [0, -2.51, 0], [0.91, 0, -2.76]]}, {"site": "O3", "mean": -2.59, "tensor": [[-2.73, 0, 0.28], [0, -3.19, 0], [0.47, 0, -1.85]]}, {"site": "F", "mean": -1.93, "tensor": [[-1.67, 0, -0.57], [0, -2.39, 0], [-0.34, 0, -1.75]]}], "infrared_active_frequencies_cm-1": [28, 51, 53, 79, 102, 139, 139, 177, 188, 198, 230, 313, 323, 359, 376, 464, 527, 564], "permittivity_that_each_adds": [14.5, 0.01, 0.02, 0.27, 1.17, 1.25, 13.8, 0.16, 0.11, 2.92, 0.85, 0.46, 0.02, 0.39, 0.31, 0.17, 0.28, 0.01], "other_optical_frequencies_cm-1": [48, 49, 51, 69, 86, 87, 106, 130, 163, 171, 187, 236, 258, 280, 293, 363, 369, 446, 485, 508, 541], "highest_polar_longitudinal_frequency_cm-1": 586}, "ground_state": {"method": "r²SCAN+rVV10", "program": "dft", "energy_above_hull_meV_per_atom": 50, "magnetic_order": "none"}, "notes_on_the_results": {"notes": ["Of the 36.7 that the ions add to the mean permittivity, 14.5 comes from the vibration at 28 cm⁻¹ (kinetic energy 86% Bi and 11% Ag) and 13.8 from that at 139 cm⁻¹ (49% O, 39% F and 12% Bi). The polar vibrations' mean frequency, weighted by what each adds and taken over inverse squares, is 44 cm⁻¹.", "The lowest optical vibration's kinetic energy is 86% Bi and 11% Ag, and the highest one's 95% O.", "The structure's symmetry forbids piezoelectricity."]}, "run_times": {"this_property": ["r²SCAN+rVV10 finite-difference Γ-point phonons with their ground state (14 atoms, 72 k-points): 86 s on 16 vCPUs (AMD EPYC).", "r²SCAN DFPT permittivity and Born charges with their ground state (14 atoms, 72 k-points, further k-points of its own for the field's response): 15 s on 16 vCPUs (AMD EPYC).", "Together these used 27 vCPU-minutes."]}}